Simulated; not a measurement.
{"formula": "Cr5Rh6Si", "space_group": "Immm", "property": "Bader charges", "method": {"name": "r²SCAN, with Bader's analysis of the density", "program": "our DFT code", "known_error": "In our tests on over 100 crystals, our DFT code's and VASP's mean charges of an element differed by 0.01 e in the median, and by about 0.3 e at most, in perchlorates, where our DFT code's match a calculation with all the electrons."}, "notes": ["Sites are numbered by element in the order of the structure's list, and are given only where an element's atoms differ by 0.05 e or more.", "A Bader charge is not an oxidation state: in a salt it's usually smaller, and in an alloy it also counts how the atoms share the space.", "Our own script averages the atoms' charges, and gives any maximum of the density on a bond between two like atoms of a non-metal or metalloid to those atoms.", "Electrons between the atoms, as in an electride, count as an atom's unless the density has a maximum there.", "The remaining notes are on the crystal's structure and ground state.", "r²SCAN can give a metal moments that are too large, or that the real one lacks, and can choose the wrong order.", "r²SCAN's large moments on Cr made several metals' volumes over 5% too large in our tests."], "structure": {"cell": {"a": 3.979, "b": 6.889, "c": 11.742}, "sites": [["Cr", "2a", 0, 0, 0], ["Cr", "4i", 0, 0, 0.3128], ["Cr", "4j", 0.5, 0, 0.1499], ["Rh", "4h", 0, 0.2112, 0.5], ["Rh", "8l", 0, 0.2715, 0.1652], ["Si", "2d", 0.5, 0, 0.5]], "relaxed_in": "r²SCAN", "starting_structure": "a calculated one from the Alexandria database"}, "values": {"mean_charges_e": {"Cr": 0.85, "Rh": -0.83, "Si": 0.72}, "charges_of_unlike_sites_e": {"Cr1": 0.76, "Cr2": 0.93, "Cr3": 0.81}, "mean_basin_volumes_Å3": {"Cr": 10.3, "Rh": 16.6, "Si": 10.0}}, "ground_state": {"method": "r²SCAN", "program": "our DFT code", "energy_above_hull_meV_per_atom": 0, "magnetic_order": "antiferromagnetic"}, "run_times": {"this_property": ["Our DFT code, r²SCAN single point with Bader charges (24 atoms, 270 k-points, spin-polarised): 74 s on 16 vCPUs (AMD EPYC)."]}}